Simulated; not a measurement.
{"formula": "Ba2PbTe3", "space_group": "Immm", "property": "orbital make-up of the electronic states", "method": {"name": "r²SCAN+rVV10, with Löwdin's projections of the states", "program": "our DFT code", "known_error": "In our tests on 61 crystals, our DFT code and VASP agreed within 0.05 eV on a centre and 1 point on a share nine times in ten, but another choice of orbitals often changes a share by 10 to 60% of itself, and typically moves a centre by 0.1 eV, or by 0.3 for an early metal's d and 0.7 for a metal's p."}, "notes": ["Our DFT code projects the states on free atoms' orbitals, made orthogonal by Löwdin's method, and our own script averages over energy, so counts and shares are approximate.", "A shell's centre is the mean energy of the middle 80% of its filled states, over all its element's atoms, and its marks are the means around their 10% and 90% points. Its count includes its share of the bonds, so a formally empty shell has one too.", "Energies are from the valence-band top, and states are counted down to −17 eV. A shell may have gaps between its marks, so its centre is a mean and needn't be a level. Weight in a distant band can pull a mark far out, and the centre too.", "The shares of the highest filled and the lowest empty state are means over any states that are degenerate with them. Those within 0.3 eV can differ, since a flatter band nearby can outweigh that state.", "The rest of the states lies in shells that aren't named, such as most elements' outer s, or in no orbital, as between the atoms. Most metals' empty p shells aren't projected on, so their neighbours' counts and shares take in part of that weight.", "The empty d shell of Ba is projected on for the shares, and not for the counts.", "The d shell of Ba is wide enough to take in part of the neighbours' states, so its weight in the filled states can be too high.", "These states are calculated without spin–orbit coupling, which would split Ba 5p, Pb 6p and Te 5p.", "The remaining notes are on the crystal's structure and ground state.", "Without spin–orbit coupling, the gap in r²SCAN+rVV10 of a compound of Pb, Bi or Po can be far wider than the real one, as it is in PbTe and Bi₂Te₃.", "With spin–orbit coupling a gap in r²SCAN+rVV10 is usually too narrow, so it needn't be nearer the real one than the gap without."], "values": {"filled_shells": {"Ba 5p": {"electrons_per_atom": 6.0, "centre_eV": -12.46, "lower_mark_eV": -12.7, "upper_mark_eV": -11.9}, "Pb 6s": {"electrons_per_atom": 2.0, "centre_eV": -7.08, "lower_mark_eV": -9.2, "upper_mark_eV": -2.7}, "Pb 6p": {"electrons_per_atom": 1.7, "centre_eV": null, "lower_mark_eV": null, "upper_mark_eV": -1.0}, "Te 5s": {"electrons_per_atom": 1.8, "centre_eV": -9.49, "lower_mark_eV": -10.6, "upper_mark_eV": -8.6}, "Te 5p": {"electrons_per_atom": 5.1, "centre_eV": -0.98, "lower_mark_eV": -2.3, "upper_mark_eV": -0.3}}, "shares_within_0.3_eV_of_the_valence_band_top_percent": {"Te 5p": 81, "Ba 5d": 9, "Pb 6s": 7, "Pb 6p": 1, "the rest": 2}, "shares_within_0.3_eV_of_the_conduction_band_bottom_percent": {"Pb 6p": 83, "Te 5s": 6, "Te 5p": 5, "Ba 5d": 2, "the rest": 4}, "shares_of_the_highest_filled_state_percent": {"Te 5p": 96, "Ba 5d": 1, "Pb 6p": 1, "the rest": 3}, "shares_of_the_lowest_empty_state_percent": {"Pb 6p": 88, "Te 5s": 6, "Ba 5d": 2, "the rest": 4}}, "structure": {"cell": {"a": 4.839, "b": 6.863, "c": 14.536}, "sites": [["Ba", "4i", 0, 0, 0.3323], ["Pb", "2a", 0, 0, 0], ["Te", "2d", 0.5, 0, 0.5], ["Te", "4j", 0.5, 0, 0.1568]], "relaxed_in": "r²SCAN+rVV10", "starting_structure": "a calculated one from the Alexandria database"}, "ground_state": {"method": "r²SCAN+rVV10", "program": "our DFT code", "energy_above_hull_meV_per_atom": 32, "magnetic_order": "none"}, "notes_on_the_results": {"notes": ["Part of Pb 6p lies far down, among the s bands, which pull its lower mark down to −8.2 eV, and can pull its centre too, which comes out at −2.32 eV, so neither is given as a value.", "The highest energy at which Ba 5p holds most of the states is −12.28 eV, and the next band begins 1.90 eV above that."]}, "run_times": {"this_property": ["Our DFT code, r²SCAN+rVV10 single point with density of states, 2 runs (6 atoms, 6×6×6 k-mesh, 12×12×12 k-mesh for the density of states): 14 to 42 s each on 16 vCPUs.", "Of these, the runs added for the analysis of the shells (methods run: r²SCAN+rVV10) used 3.7 vCPU-minutes.", "Of these, the runs added for the analysis of the band edges (methods run: r²SCAN+rVV10) used 11 vCPU-minutes.", "A calculation may also rest on runs that weren't added for it."]}}